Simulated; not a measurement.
{"formula": "HgPu(SO4)2", "space_group": "C2/m", "property": "relaxed structure and formation energy", "method": {"name": "r²SCAN+rVV10", "program": "dft", "known_error": "On compounds of Pa to Cm in our tests, with or without rVV10, it missed over 50 measured formation enthalpies by 0.07 to 0.08 eV per atom and 147 volumes by 2.2% on average."}, "notes": ["The values with spin–orbit coupling rest on a further run, with no atom moved and the spins started along c. All the others leave it out. With Pa to Cm we haven't tested the coupling's effect on the formation energy against measurement, and it can differ much between functionals and between programs.", "The hull is built from a list of measured and predicted phases of these elements, in the same method. Most of those were relaxed by a learned potential and then loosely by DFT, which in a few left the potential's cell as it was.", "In our tests the cohesive energies of Th to Cm missed by up to 1 eV per atom.", "The density takes Pu's mass number as 244.", "A label such as O1 counts that element's sites, in the structure's order.", "Our list of phases has no other structure of this formula, so none was compared.", "A partly filled 5f shell has several states in r²SCAN, and a calculation can end in one that is up to 0.1 eV per atom above the lowest, with another gap and another ranking of the magnetic orders. An order of the 5f electrons can distort a crystal far more here than it really does: in our tests it strained a cubic one by 3.5%.", "The moments on plutonium are the spins alone, without the orbital moment, which opposes the spin and is usually as large or larger. The real moments on plutonium, and their order, may be quite different, or they may vanish.", "Plutonium has no stable isotope, so this crystal is radioactive.", "r²SCAN+rVV10 can give a metal moments that are too large, or that the real one lacks, and can choose the wrong order."], "caution": "Some of these results are doubtful; see the notes after them.", "structure": {"cell": {"a": 9.728, "b": 5.804, "c": 7.173, "beta": 91.38}, "sites": [["Hg", "2a", 0, 0, 0], ["Pu", "2c", 0, 0, 0.5], ["S", "4i", 0.3377, 0, 0.2587], ["O", "4i", 0.2041, 0, 0.3589], ["O", "4i", 0.3198, 0, 0.0605], ["O", "8j", 0.085, 0.2931, 0.6736]], "relaxed_in": "r²SCAN+rVV10", "before_relaxation": {"source": "a calculated one from the Alexandria database", "space_group": "P-3m1", "cell": {"a": 5.65, "c": 8.654}, "sites": [["Hg", "1a", 0, 0, 0], ["Pu", "1b", 0, 0, 0.5], ["S", "2d", "1/3", "2/3", 0.2899], ["O", "2d", "1/3", "2/3", 0.1242], ["O", "6i", 0.1904, 0.8096, 0.3552]]}}, "values": {"formation_energy_eV_per_atom": -1.758, "energy_above_hull_meV_per_atom": 109, "cohesive_energy_eV_per_atom": 4.54, "band_gap_eV": 0.0, "states_at_fermi_level_per_eV_per_atom": 0.15, "unenhanced_sommerfeld_coefficient_mJ_per_K2_per_mol_of_atoms": 0.35, "density_g_per_cm3": 5.22, "volume_Å3_per_atom": 16.87, "magnetic_order": "ferromagnetic", "kind_of_order_is_decided_in_this_method": false, "net_moment_μB_per_formula_unit": 4.0, "formation_energy_with_spin_orbit_eV_per_atom": -1.752, "band_gap_with_spin_orbit_eV": 0.0, "states_at_fermi_level_with_spin_orbit_per_eV_per_atom": 0.14, "dimensions_of_bonding": 3, "is_polar": false, "nearest_neighbours_Å": {"S–O": 1.43, "Pu–O": 2.25, "Hg–O": 3.03}, "neighbours": {"Hg": "12 O at 3.03 to 3.42 Å", "Pu": "6 O at 2.25 Å [PuO₆ octahedron, angles 82 to 98°]", "S": "4 O (1 at 1.43, 2 at 1.49 and 1 at 1.50 Å)", "O1": "1 S at 1.50 Å, 1 Pu at 2.25 Å and 1 Hg at 3.21 Å", "O2": "1 S at 1.43 Å and 3 Hg (1 at 3.13 and 2 at 3.42 Å)", "O3": "1 S at 1.49 Å, 1 Pu at 2.25 Å and 1 Hg at 3.03 Å"}, "shortest_distances_of_other_pairs_Å": {"Hg–Pu": 3.59, "Hg–S": 3.73}, "lowest_mixture_of_other_formulas": [{"formula": "Pu2(SO4)3", "space_group": "C2/c", "share_of_atoms": 0.708, "formation_energy_eV_per_atom": -2.192, "structure_is_by_analogy": true}, {"formula": "Hg2SO4", "space_group": "P2/c", "share_of_atoms": 0.292, "formation_energy_eV_per_atom": -1.079, "structure_is_from": "the Materials Project"}], "energy_above_that_mixture_meV_per_atom": 109}, "notes_on_the_results": {"notes": ["DFT reaches this structure both by itself and after a learned potential has taken the relaxation's first steps. No distortion of lower symmetry was looked for, except any that an order of spins or orbitals brings, so the crystal may be unstable against one.", "The states at the Fermi level are averaged over about 0.1 eV. Its bands overlap so little that this average may be what gives it most of them, so they and the Sommerfeld coefficient are only rough.", "The crystal's relaxation began in space group P-3m1 with 12 atoms in the primitive cell, and didn't keep that symmetry.", "Through its 12 O, Hg shares faces with 2 Pu, and edges with 6 Hg and 6 S. Through its 6 O, Pu shares faces with 2 Hg, and corners with 6 S. Through its 4 O, S shares edges with 3 Hg, and corners with 3 Pu.", "The crystal's strongest bonds, judged by their lengths, formed layers before its relaxation, and now form a three-dimensional network. A bond that joins them, Hg–O, has shortened from 3.59 to 3.03 Å.", "The formation energy is relative to solid Hg, distorted δ-Pu (not its usual form, antiferromagnetic in r²SCAN+rVV10, unlike the real metal), orthorhombic S₈ and O₂ molecules.", "The magnetic order is undecided, since the lowest states are too close to rank with confidence.", "The starting structure's symmetry leaves electrons in a partly filled degenerate level, so strains that split it were tried too, and led to this state.", "Spin–orbit coupling, which the search of orders leaves out, splits an f shell's levels by itself, so the real crystal may gain nothing by distorting.", "It has no gap, as the valence and conduction bands overlap, by at least 0.03 eV. r²SCAN puts the filled 5f levels of plutonium too high and the empty ones too low, which can close a gap, and then makes its magnetic order unreliable. Such salts are usually insulators, so the real crystal may well have a gap.", "With spin–orbit coupling any gap is at most 0.01 eV."]}, "run_times": {"relaxation_and_ground_state": ["The learned potential PET-OMat, first guess at the structure, which DFT may not use (12 atoms): 6 s on 4 vCPUs (AMD EPYC).", "r²SCAN+rVV10 single point, 7 runs (12 atoms, spin-polarised): from 43 s (48 k-points) to 92 s (144 k-points, light settings) on 4 vCPUs (Intel Xeon), summing to 7.4 min.", "r²SCAN+rVV10 single point, 18 runs (spin-polarised): from 8 s (12 atoms, 96 k-points, light settings) to 3.8 min (24 atoms, 224 k-points) on 16 vCPUs, summing to 18 min.", "r²SCAN+rVV10 relaxation, 11 runs (spin-polarised): from 25 s (12 atoms, 240 k-points, 2 steps) to 15 min (24 atoms, 144 k-points, 18 steps) on 16 vCPUs (Intel Xeon), summing to 47 min.", "r²SCAN+rVV10 relaxation (12 atoms, 480 k-points, spin-polarised, 16 steps): 23 min on 32 vCPUs (Intel Xeon).", "r²SCAN+rVV10 relaxation, with its SCF unconverged (12 atoms, 480 k-points, spin-polarised, 3 steps): 6.7 min on 16 vCPUs (Intel Xeon).", "r²SCAN+rVV10 single point with band energies, 3 runs (12 atoms, 480 k-points, spin-polarised): from 70 s (bands at 20 k-points) to 1.7 min (bands at 320 k-points) on 16 vCPUs (Intel Xeon), summing to 4.2 min.", "r²SCAN+rVV10 single point with density of states (12 atoms, 90 k-points, 720-point k-mesh for the density of states, spin-polarised): 37 s on 16 vCPUs (AMD EPYC).", "r²SCAN+rVV10+SOC single point with density of states (12 atoms, 90 k-points, 720-point k-mesh for the density of states): 6.7 min on 16 vCPUs (Intel Xeon).", "r²SCAN+rVV10+SOC single point with band energies (12 atoms, 90 k-points, bands at 18 k-points): 7.2 min on 16 vCPUs (Intel Xeon).", "Together these used 37 vCPU-hours."]}}